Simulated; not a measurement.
{"formula": "Cu2SiSe3", "space_group": "Cc", "property": "point defect", "of": {"defect": "N on Se's site", "site": ["Se", "4a", 0.3876, 0.0786, 0.143]}, "method": {"name": "r²SCAN supercell at one k-point, searched from several starting structures in PBEsol, corrected for its size, and set against HSE06's band edges", "program": "VASP 6.6.1, with our DFT code for the band edges and the permittivity, and pydefect 0.10.1 for the correction", "known_error": "Twenty-four acceptors' levels were 0.26 eV from measured ones on average, and mostly too deep; formation energies were 0.5 eV off for Schottky and Frenkel pairs, nearly all in halides, and a like calculation of neutral oxygen vacancies was 0.8 eV off."}, "notes": ["N₂ is taken as no richer than at 1000 K and 1 bar, and all else is at 0 K.", "Only the nearest neighbours are listed, so longer bonds may be left out.", "The remaining notes are on the crystal's structure and ground state.", "r²SCAN puts Cu's and Ag's filled d levels too high, so such a compound's gap is typically 0.6 to 1.1 eV too narrow, and can close."], "values": {"host_band_gap_eV": 1.4, "stable_charges": [0, -1], "transition_levels": [{"charges": "0/-1", "above_valence_band_eV": 0.05, "below_conduction_band_eV": 1.35, "kind": "shallow acceptor"}], "formation_energy_with_fermi_level_at_valence_band_top_eV": {"0": 2.5, "-1": 2.55}, "formation_energy_with_fermi_level_in_mid_gap_eV": 1.85, "growth_for_these_energies": {"favours_the_defect": "most", "chemical_potentials_from_elements_at_0_K_eV": {"N": -2.0, "Se": -0.62}, "in_equilibrium_with": ["the phases into which the crystal would decompose, in its place", "solid Cu₄Si from our own calculations", "solid Cu₃SiSe₄ from OQMD", "solid Si₃N₄ from the Materials Project"]}}, "structure": {"cell": {"a": 6.676, "b": 11.727, "c": 6.681, "beta": 108.48}, "sites": [["Cu", "4a", 0, 0.0867, 0], ["Cu", "4a", 0.0088, 0.2548, 0.5013], ["Si", "4a", 0.0262, 0.4151, 0.0227], ["Se", "4a", 0.3828, 0.4152, 0.1217], ["Se", "4a", 0.3876, 0.0786, 0.143], ["Se", "4a", 0.3875, 0.2418, 0.6251]], "relaxed_in": "r²SCAN", "starting_structure": "a calculated one from the Materials Project"}, "ground_state": {"method": "r²SCAN", "program": "our DFT code", "energy_above_hull_meV_per_atom": 19, "magnetic_order": "none"}, "notes_on_the_results": {"notes": ["Charges from +1 to −1 were calculated, in a supercell of 48 atoms whose images lie 10.2 Å apart. There, at one mean-value k-point, away from Γ, VASP relaxed eight defect structures with PBEsol, and then, with r²SCAN, the best at each charge that the defect held. A relaxation stops, often at its first step in the second functional, once it is predicted to gain under 4 meV more in the first or 8 meV in the second, and that gain is counted. One that runs out of steps may have up to 50 meV left. The size correction (after Kumagai and Oba) uses a static permittivity of 11.2 to 13.8 by axis. Of three sites it is on the one that is lowest at a charge of −1, by 0.39 and 0.47 eV in PBEsol. Its other charges were started only there, and on another site its levels may differ.", "Aligned by the mean electrostatic potential, HSE06's valence-band top lies 0.57 eV below r²SCAN's, and its conduction-band bottom 0.14 eV above r²SCAN's, whose gap is 0.69 eV with the supercell's settings. Unless it is said below, a deep level stays put while those edges move, so its depth changes by that edge's shift.", "The level (0/−1) is shallow: no deeper state of its hole was found by a search that began in PBEsol, and a hydrogen-like model with a calculated band mass of 0.51 free-electron masses binds it by roughly 0.047 eV.", "At a charge of −1, it has 2 Si at 1.78 Å and 2 Cu at 2.08 Å, where Se had 2 Si at 2.38 to 2.41 Å and 2 Cu at 2.42 to 2.46 Å, and lies 0.4 Å off the site.", "These energies put the crystal 19 meV per atom above its competing phases of other formulas, which is within the functional's error, so it is taken as level with them, which narrows the chemical potentials' range or fixes them."]}, "run_times": {"this_property": ["Our DFT code, r²SCAN single point (12 atoms, 36 k-points): 16 s on 4 vCPUs (AMD EPYC).", "Our DFT code, HSE06 single point with band energies (12 atoms, 4×4×4 k-mesh, bands at 1 k-point): 2.0 min on 16 vCPUs (AMD EPYC).", "Our DFT code, r²SCAN single point with band energies (12 atoms, 80 k-points, bands at 4 k-points): 26 s on 4 vCPUs (AMD EPYC).", "Our DFT code, r²SCAN DFPT Γ-point phonons, permittivity and Born charges with their ground state (12 atoms, 180 k-points, 180-point k-mesh for the density and further k-points of its own for the field's response): 3.1 min on 16 vCPUs (AMD EPYC).", "pydefect, finite-size charge corrections, 7 runs: 2 to 3 s each on 4 vCPUs (AMD EPYC), summing to 16 s.", "Its runs, timed or not, include those on the perfect crystal, and any on an element, but not those behind its hull of competing phases."]}}